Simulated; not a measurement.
{"formula": "RhCuSn4", "space_group": "I4_1/amd", "property": "electric field gradients and quadrupole couplings", "method": {"name": "r²SCAN", "program": "dft", "known_error": "In our tests on 74 crystals, 83 quadrupole couplings of various elements lay typically 10% from the measured ones, and within 25% four times in five, though small ones can be far off."}, "notes": ["Spin–orbit coupling is left out, which can move the gradients at and beside Sn. In our tests it moved some heavy elements' by next to nothing, and Bi's in Bi₂Se₃ by over half.", "The remaining notes are on the crystal's structure and ground state.", "r²SCAN puts grey tin, the reference for Sn, about 0.1 eV per atom too far below white tin, the metal (against the real difference in Mehl et al., arXiv:2010.07168). So a metal's formation energy can be about 0.1 eV too high for each Sn atom, as our fit to measured intermetallics also finds, with a wide scatter. That changes its energy above the hull only where elemental Sn is a competing phase."], "caution": "Some of these results are doubtful; see the notes after them.", "structure": {"origin_choice": 2, "cell": {"a": 6.358, "c": 12.782}, "sites": [["Rh", "4a", 0, 0.75, 0.125], ["Cu", "4b", 0, 0.25, 0.375], ["Sn", "16f", 0.2511, 0, 0]], "relaxed_in": "r²SCAN", "starting_structure": "a calculated one from the Alexandria database"}, "values": {"sites": null}, "ground_state": {"method": "r²SCAN", "program": "dft", "energy_above_hull_meV_per_atom": 33, "magnetic_order": "none"}, "notes_on_the_results": {"notes": ["The gradients are for atoms at rest. Vzz is the tensor's principal value of largest size, in 10²¹ V/m², and η its asymmetry. C_Q is the size of eQVzz/h, for ⁶³Cu, which has spin 3/2 and Q = −220 mb (Stone, IAEA, INDC(NDS)-0833, 2021). None is given as a value, since a gradient at Cu didn't settle.", "The gradient at Cu didn't settle, since its Vzz of about +0.02 changes by 0.06 on a coarser mesh of k-points.", "Vzz at other sites: Rh +0.45, Sn −5.80. Vzz at Rh is unsure, since it changes much with the k-points.", "At another element's site that isn't called unsure, a coarser mesh of k-points may change the gradient by up to a quarter, or by 0.04 × 10²¹ V/m² where it is small.", "The remaining notes are on the crystal's structure and ground state.", "The crystal's relaxation began in space group Imma with 12 atoms in the primitive cell, and ended within 0.03 Å of the higher symmetry of space group I4_1/amd."]}, "run_times": {"this_property": ["r²SCAN single point with electric field gradients (12 atoms, 720 k-points): 19 s on 16 vCPUs (AMD EPYC).", "r²SCAN single point with electric field gradients (12 atoms, 320 k-points): 34 s on 4 vCPUs (AMD EPYC).", "Together these used 7.3 vCPU-minutes."]}}